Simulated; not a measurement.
{"formula": "BaSi2O5", "space_group": "Pnma", "property": "relaxed structure and ground state", "method": {"name": "PBE+D3", "program": "dft", "in_general": "The crystal is relaxed with density functional theory in a plane-wave PAW code, using PBE+D3, with spin. That is PBE, a GGA functional, with the D3(BJ) correction for dispersion forces. DFT starts from a learned potential's guess (PET-MAD or PET-OMat) where that lies near the starting structure, and from the starting structure too where the guess goes far. A few collinear magnetic orders are tried wherever a moment survives, and the relaxation keeps the starting symmetry unless such an order lowers it. All this is at 0 K, for perfectly ordered crystals, without zero-point energy, spin–orbit coupling or a Hubbard U."}, "values": {"volume_Å3_per_atom": 15.1, "density_g_per_cm3": 3.76, "formation_energy_eV_per_atom": -2.976, "band_gap_eV": 4.92, "least_direct_gap_eV": 5.08, "magnetic_order": "none"}, "structure": {"cell": {"a": 13.553, "b": 7.71, "c": 4.624}, "sites": [["Ba", "4c", 0.043, 0.25, 0.21], ["Si", "8d", 0.1829, 0.5482, 0.6332], ["O", "4c", 0.3399, 0.25, 0.0326], ["O", "8d", 0.0856, 0.0373, 0.7614], ["O", "8d", 0.2182, 0.0573, 0.3405]], "relaxed_in": "PBE+D3", "starting_structure": "a measured one from the Crystallography Open Database", "before_relaxation": {"space_group": "Pnma", "cell": {"a": 13.53, "b": 7.69, "c": 4.63}, "sites": [["Ba", "4c", 0.045, 0.25, 0.213], ["Si", "8d", 0.183, 0.55, 0.637], ["O", "4c", 0.348, 0.25, 0.02], ["O", "8d", 0.084, 0.03, 0.772], ["O", "8d", 0.22, 0.06, 0.354]]}}, "measured": ["Measured at an unlisted temperature: a = 13.530 Å, b = 7.690 Å and c = 4.630 Å (Douglass, American Mineralogist 43, 517, 1958; COD 9000082). The relaxed volume is 0.3% larger. In the measured cell, the relaxed fractional coordinates put every atom within 0.13 Å of its measured place."], "notes_on_the_results": {"notes": ["Relaxed BaSi₂O₅: space group Pnma, 32 atoms in the primitive cell, 15.10 Å³ per atom, 3.76 g/cm³", "Neighbours: Ba has 9 O at 2.71 to 3.09 Å. Si has 4 O (1 at 1.59 and 3 at 1.65 Å) [SiO₄ tetrahedron, angles 105 to 118°]. O1 has 2 Si at 1.65 Å (141° apart) and 1 Ba at 3.00 Å. O2 has 1 Si at 1.59 Å and 3 Ba (1 at 2.71, 1 at 2.82 and 1 at 3.09 Å). O3 has 2 Si at 1.65 Å (134° apart) and 1 Ba at 2.87 Å. The shortest Si–Si distance is 3.03 Å and Ba–Si 3.51 Å.", "DFT ends in this structure both from the starting structure and from a learned potential's guess.", "Formation energy: −2.976 eV per atom, from bcc Ba (space group Im-3m), Si (space group Fd-3m) and O₂ molecules.", "Magnetism: no moments survive from a start with parallel spins.", "Band gap (PBE+D3): 4.92 eV, indirect, from the zone-boundary point k = (0, 0.5, 0) to Γ. The least direct gap is 5.08 eV, at Γ. Here k is in the reciprocal axes of the conventional cell."]}, "run_times": {"this_calculation": ["The learned potential PET-MAD, first guess at the structure, which DFT may not use (32 atoms): 14 s on 4 vCPUs (AMD EPYC).", "PBE+D3 single point, 2 runs (32 atoms, 24 k-points, spin-polarised): 21 to 22 s each on 4 vCPUs (AMD EPYC).", "PBE+D3 single point (32 atoms, 108 k-points): 9 s on 16 vCPUs (AMD EPYC).", "PBE+D3 relaxation (32 atoms, 24 k-points, 7 steps): 8 s on 16 vCPUs (AMD EPYC).", "PBE+D3 relaxation (32 atoms, 12 k-points, 6 steps): 14 s on 4 vCPUs (AMD EPYC).", "PBE+D3 single point with band energies (32 atoms, 24 k-points, bands at 45 k-points): 12 s on 16 vCPUs (AMD EPYC).", "PBE+D3 single point with band energies (32 atoms, 24 k-points, bands at 8 k-points): 13 s on 4 vCPUs (AMD EPYC).", "s-dftd3, D3 dispersion energies at several volumes (32 atoms): 1 s on 4 vCPUs (AMD EPYC).", "Together these used 13 vCPU-minutes."]}}